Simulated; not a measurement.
{"series": "surface segregation, as the face changes (dopant: In; its sublattice: cation sites; crystal: AlN; cover: none)", "what_changes": "the face", "about": "These values are gathered from the members' own records, and the series may have further members that aren't given here. A pair of members is compared in the methods that have both. The methods disagree on it if two put it in opposite orders, each by more than any stated margin, and it's otherwise too close to tell if one is within that margin. Signs are counted likewise. A percentage is null where the mean size is within the margin. Agreement between methods doesn't show that they're right.", "quantities": [{"quantity": "the segregation energy from a deep layer to the lowest site in the outermost layer of the atoms that it replaces, with any cover left in place, in eV", "methods_and_checks": ["Plane-wave PAW DFT on slabs in VASP 6.6.1, with no zero-point terms. The structures were relaxed with r²SCAN+rVV10, and any other method is a single point on those. This sort of step missed our check against measurements. Against 6 measured segregation enthalpies on Si(001) and Ge(001), r²SCAN+rVV10 was off by 0.29 eV on average (53% of their mean size), and too low in 4. On the same structures the error was 0.30 eV (53%) in HSE06-D3(BJ), 0.26 eV (47%) in rev-vdW-DF2, 0.28 eV (51%) in RPBE. Of 9 differences over 0.3 eV between those cases, r²SCAN+rVV10 had the right sign in 8, and was off by 0.39 eV (72%) on average. The references are all one laboratory's, from growth that may not have reached equilibrium, and no compound was checked. These checks, and any counts of repeated searches, are from calculations in our DFT code, another code. On our DFT code's structures for 81 cases, VASP's barriers and energies differed from that code's by a mean 0.016 eV in r²SCAN+rVV10 (1.4% of their mean size), by 0.009 eV or less in HSE06-D3(BJ) and RPBE (under 1%), and by 0.031 eV in rev-vdW-DF2 (3%). In the 38 quickest of 64 cases that were repeated whole, r²SCAN+rVV10's values differed by a median 0.013 eV (1%). But three of those searches ended with another path or site, and had values up to fourfold, or 1.5 eV, apart. RPBE has no dispersion term, so can put a state that dispersion binds, as it does a large adsorbed molecule, far too high. The methods' agreement is therefore also counted without it. "], "members": [{"member": "(0001)-2×2 with metal adatoms", "r²SCAN+rVV10": -3.86, "HSE06-D3(BJ)": -3.73, "rev-vdW-DF2": -3.84, "RPBE": -3.91}, {"member": "(11-20)", "r²SCAN+rVV10": -0.73, "HSE06-D3(BJ)": -0.65, "rev-vdW-DF2": -0.82, "RPBE": -0.93}], "agreement": {"margin": 0.03, "all methods but RPBE": {"on_each_member's_sign": {"agree": 2, "disagree": 0}, "on_each_pair's_order": {"agree": 1, "disagree": 0}}, "all methods": {"on_each_member's_sign": {"agree": 2, "disagree": 0}, "on_each_pair's_order": {"agree": 1, "disagree": 0}}, "HSE06-D3(BJ) against r²SCAN+rVV10": {"on_each_member's_sign": {"agree": 2, "disagree": 0}, "on_each_pair's_order": {"agree": 1, "disagree": 0}, "mean_difference": 0.105, "mean_absolute_difference_as_percent_of_the_mean_size": 4.6, "mean_absolute_difference_in_changes_between_members_as_percent_of_their_mean_size": 1.6}, "rev-vdW-DF2 against r²SCAN+rVV10": {"on_each_member's_sign": {"agree": 2, "disagree": 0}, "on_each_pair's_order": {"agree": 1, "disagree": 0}, "mean_difference": -0.035, "mean_absolute_difference_as_percent_of_the_mean_size": 2.4, "mean_absolute_difference_in_changes_between_members_as_percent_of_their_mean_size": 3.5}, "RPBE against r²SCAN+rVV10": {"on_each_member's_sign": {"agree": 2, "disagree": 0}, "on_each_pair's_order": {"agree": 1, "disagree": 0}, "mean_difference": -0.125, "mean_absolute_difference_as_percent_of_the_mean_size": 5.4, "mean_absolute_difference_in_changes_between_members_as_percent_of_their_mean_size": 4.8}}}, {"quantity": "the segregation energy from a deep layer to the lowest site in the second outermost layer of the atoms that it replaces, with any cover left in place, in eV", "methods_and_checks": ["Plane-wave PAW DFT on slabs in VASP 6.6.1, with no zero-point terms. The structures were relaxed with r²SCAN+rVV10, and any other method is a single point on those. This sort of step missed our check against measurements. Against 6 measured segregation enthalpies on Si(001) and Ge(001), r²SCAN+rVV10 was off by 0.29 eV on average (53% of their mean size), and too low in 4. On the same structures the error was 0.30 eV (53%) in HSE06-D3(BJ), 0.26 eV (47%) in rev-vdW-DF2, 0.28 eV (51%) in RPBE. Of 9 differences over 0.3 eV between those cases, r²SCAN+rVV10 had the right sign in 8, and was off by 0.39 eV (72%) on average. The references are all one laboratory's, from growth that may not have reached equilibrium, and no compound was checked. These checks, and any counts of repeated searches, are from calculations in our DFT code, another code. On our DFT code's structures for 81 cases, VASP's barriers and energies differed from that code's by a mean 0.016 eV in r²SCAN+rVV10 (1.4% of their mean size), by 0.009 eV or less in HSE06-D3(BJ) and RPBE (under 1%), and by 0.031 eV in rev-vdW-DF2 (3%). In the 38 quickest of 64 cases that were repeated whole, r²SCAN+rVV10's values differed by a median 0.013 eV (1%). But three of those searches ended with another path or site, and had values up to fourfold, or 1.5 eV, apart. RPBE has no dispersion term, so can put a state that dispersion binds, as it does a large adsorbed molecule, far too high. The methods' agreement is therefore also counted without it. "], "members": [{"member": "(0001)-2×2 with metal adatoms", "r²SCAN+rVV10": -1.92, "HSE06-D3(BJ)": -1.81, "rev-vdW-DF2": -1.89, "RPBE": -1.89}, {"member": "(11-20)", "r²SCAN+rVV10": -0.04, "HSE06-D3(BJ)": -0.02, "rev-vdW-DF2": -0.06, "RPBE": -0.1}], "agreement": {"margin": 0.03, "all methods but RPBE": {"on_each_member's_sign": {"agree": 1, "disagree": 0, "too_close_to_tell": 1}, "on_each_pair's_order": {"agree": 1, "disagree": 0}}, "all methods": {"on_each_member's_sign": {"agree": 1, "disagree": 0, "too_close_to_tell": 1}, "on_each_pair's_order": {"agree": 1, "disagree": 0}}, "HSE06-D3(BJ) against r²SCAN+rVV10": {"on_each_member's_sign": {"agree": 1, "disagree": 0, "too_close_to_tell": 1}, "on_each_pair's_order": {"agree": 1, "disagree": 0}, "mean_difference": 0.065, "mean_absolute_difference_as_percent_of_the_mean_size": 6.6, "mean_absolute_difference_in_changes_between_members_as_percent_of_their_mean_size": 4.8}, "rev-vdW-DF2 against r²SCAN+rVV10": {"on_each_member's_sign": {"agree": 2, "disagree": 0}, "on_each_pair's_order": {"agree": 1, "disagree": 0}, "mean_difference": 0.005, "mean_absolute_difference_as_percent_of_the_mean_size": 2.6, "mean_absolute_difference_in_changes_between_members_as_percent_of_their_mean_size": 2.7}, "RPBE against r²SCAN+rVV10": {"on_each_member's_sign": {"agree": 2, "disagree": 0}, "on_each_pair's_order": {"agree": 1, "disagree": 0}, "mean_difference": -0.015, "mean_absolute_difference_as_percent_of_the_mean_size": 4.6, "mean_absolute_difference_in_changes_between_members_as_percent_of_their_mean_size": 4.8}}}]}